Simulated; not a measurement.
{"reaction": "Ag(hfac)(PEt3) → Ag(hfac) + PEt3", "what": "Loss of PEt3 from (hexafluoroacetylacetonato)(triethylphosphine)silver as a neutral molecule, in the gas", "ligands": {"hfac": "hexafluoroacetylacetonato", "PEt3": "triethylphosphine"}, "about": "Each species is calculated as one uncharged molecule in vacuum, in its lowest form found, whatever its form in a real solid, liquid or vapour. Molecules are chosen to fill series, and some have never been made.", "series": ["Loss of L from Ag(hfac)L as a neutral molecule, in the gas"], "method": {"program": "The DFT code, in Gaussian basis sets, with all electrons and scalar relativity (X2C).", "structures": "Shapes, conformers and spins were searched with the learned potential OrbMol-v2. The lowest few of each spin were then relaxed in PBE0-D3(BJ), which also gave the harmonic vibrations. That used x2c-TZVPPall on C and H, and the energies' basis on other atoms.", "energies": "Single points on those structures, each with a search for lower electronic states, in x2c-TZVPPall (quadruple zeta from K on) with added diffuse functions, and with no counterpoise correction. Open shells are unrestricted, and so is a singlet where that lowers it. Each species has the spin that is lowest in ωB97M-V, which is the main method. ωB97M(2) is a double hybrid. Its second-order term can fail badly for a partly filled d shell, above all in the first row.", "thermal_terms": "An ideal gas at 1 bar, of rigid rotors with PBE0-D3(BJ)'s unscaled harmonic vibrations. The entropy of modes under about 100 cm⁻¹ is damped by Grimme's formula. Only one conformer counts, so entropies and free energies of floppy molecules are rough. All the methods share these terms, and the spin–orbit shift.", "charges_and_bond_orders": "Intrinsic charges and spin populations come from the DFT code's own form of intrinsic atomic orbitals, and bond orders are Wiberg–Mayer indices in similar orbitals.", "spin_orbit_coupling": "Its shift is that of self-consistent two-component PBE0, in a triple-zeta basis with spin–orbit core potentials on heavy atoms. A light degenerate radical has its first-order lowering instead, and a free F, Cl or Br atom has its hydride's shift plus that lowering (an atom's from the DFT code's built-in PBE atom)."}, "check_against_measurements": "This reaction counts as unchecked, as the check had too few cases like it. On 25 measured binding enthalpies of neutral ligands (mostly CO on transition metals, and amines and ethers on group 13), ωB97M-V is off by a mean of 13 kJ/mol (12%), and misses the marks that were set beforehand.", "check_of_the_search": "Of 139 random reactions that were searched again, with 2.5 times the effort and other random starts, 0 of 263 species and 2 of 32 saddles came out over 4 kJ/mol lower. The largest fall in a barrier was 41 kJ/mol (13%). The reaction enthalpies moved by a mean of 0.1 kJ/mol (0.04%). That leaves out 1 whose repeat hadn't ended.", "products_less_reactants": {"enthalpy_at_298_K_kJ_per_mol": {"ωB97M-V": 172.4, "PBE0-D3(BJ)": 190.0, "r²SCAN-D4": 201.9, "ωB97M(2)": 184.5}, "agreement": "The 4 values agree on its sign. They span 30 kJ/mol, or 17% of ωB97M-V's.", "its_parts_kJ_per_mol": {"ωB97M-V electronic energy": 179.1, "spin–orbit shift": 0.6, "PBE0-D3(BJ) zero-point energy": -4.8, "heating to 298 K": -2.5}, "PBE0-D3(BJ)_entropy_at_298_K_J_per_mol_K": 166, "ωB97M-V_Gibbs_energy_at_1_bar_kJ_per_mol": {"298 K": 123, "500 K": 85, "700 K": 48}, "D3(BJ)_dispersion's_part_of_PBE0's_value_kJ_per_mol": 20.3}, "the_broken_bond_in_PBE0-D3(BJ)": {"ligand": "PEt3", "distances_Å": {"Ag–P": 2.318}, "bond_order": 0.55, "relaxed_force_constant_N_per_m": 137, "ligand's_intrinsic_charge_e": 0.27, "ligand's_Bader_charge_e": 0.36, "electronic_energy_to_part_the_unrelaxed_fragments_kJ_per_mol": 210, "their_relaxation_afterwards_kJ_per_mol": {"the rest": -6, "the ligand": -7}}, "ceilings_on_the_rate": {"method": "A rough ceiling, as no path was searched: the equilibrium constant, times the rate at which the two products would rejoin if every collision of hard spheres 5 Å across did so, and at most kT/h. A barrier to rejoining, a change of spin or the need to line up makes the real rate lower, perhaps by powers of ten. It's the forward rate alone, in the high-pressure limit, so a small molecule at a reactor's pressure can be far slower, and a surface far faster. The rates aren't checked against measurements, and an error of 10 kJ/mol changes one 8-fold at 300 °C. The methods share their entropies, whose error can be tenfold too, and isn't in the spread.", "200 °C": {"log10_of_the_rate_per_s": {"ωB97M-V": -0.4, "PBE0-D3(BJ)": -2.3, "r²SCAN-D4": -3.6, "ωB97M(2)": -1.7}, "spread_across_methods_in_powers_of_ten": 3.3, "in_ωB97M-V": {"set_by": "the products' parting", "ΔH_kJ_per_mol": 170, "log10_of_the_prefactor_of_exp(−ΔH/RT)_per_s": 18.4}}, "300 °C": {"log10_of_the_rate_per_s": {"ωB97M-V": 3.0, "PBE0-D3(BJ)": 1.4, "r²SCAN-D4": 0.4, "ωB97M(2)": 1.9}, "spread_across_methods_in_powers_of_ten": 2.7, "in_ωB97M-V": {"set_by": "the products' parting", "ΔH_kJ_per_mol": 168, "log10_of_the_prefactor_of_exp(−ΔH/RT)_per_s": 18.4}}, "400 °C": {"log10_of_the_rate_per_s": {"ωB97M-V": 5.4, "PBE0-D3(BJ)": 4.1, "r²SCAN-D4": 3.1, "ωB97M(2)": 4.5}, "spread_across_methods_in_powers_of_ten": 2.3, "in_ωB97M-V": {"set_by": "the products' parting", "ΔH_kJ_per_mol": 167, "log10_of_the_prefactor_of_exp(−ΔH/RT)_per_s": 18.4}}}, "species": [{"species": "Ag(hfac)(PEt3)", "name": "(hexafluoroacetylacetonato)(triethylphosphine)silver", "formula": "C11H16AgF6O2P", "spin": "singlet", "starts_relaxed": {"by the learned potential": 56, "by DFT, until clearly higher": 2}, "in_PBE0-D3(BJ)": {"bonds_to_the_centre": [{"ligand": "hfac", "count": 1, "binds": "by 2 of its 2 possible donor atoms", "distances_Å": {"Ag–O": [2.18, 2.329]}, "sum_of_those_bonds'_orders": 0.31, "ligand's_intrinsic_charge_e": -0.83}, {"ligand": "PEt3", "count": 1, "distances_Å": {"Ag–P": 2.318}, "bond_order": 0.55, "relaxed_force_constant_N_per_m": 137, "ligand's_intrinsic_charge_e": 0.27}], "angles_degrees": {"O–Ag–O": [82], "O–Ag–P": [122, 156]}, "centre's_charge_e": {"intrinsic": 0.56, "Bader": 0.46}, "dipole_moment_D": 9.44, "highest_filled_level_eV": -6.82, "orbital_gap_eV": 5.16, "zero_point_energy_kJ_per_mol": 701.3, "entropy_at_298_K_J_per_mol_K": 733, "strongest_harmonic_infrared_bands_[cm⁻¹,km/mol]": [[1183, 642], [1227, 489], [1280, 390], [1588, 379], [1724, 578]], "atoms_Å": "Ag 0.000 0.000 0.000; F 3.802 3.230 0.000; C 2.908 3.445 0.970; F 3.420 2.966 2.107; F 2.779 4.767 1.112; C 1.583 2.722 0.640; O 1.711 1.497 0.503; C 0.429 3.510 0.538; C -0.833 2.998 0.250; C -2.004 3.999 0.174; F -2.941 3.681 1.072; F -1.643 5.265 0.403; F -2.569 3.956 -1.036; O -1.193 1.824 0.033; H 0.522 4.572 0.693; C -1.576 -3.132 1.543; C -0.115 -3.314 1.166; P 0.406 -2.270 -0.242; C -0.349 -3.090 -1.692; C -0.111 -2.340 -2.993; C 2.190 -2.636 -0.412; C 3.038 -1.965 0.657; H -1.789 -2.092 1.795; H -2.244 -3.419 0.729; H -1.829 -3.748 2.407; H 0.529 -3.043 2.006; H 0.105 -4.356 0.916; H 0.038 -4.112 -1.746; H -1.420 -3.160 -1.488; H 0.951 -2.266 -3.231; H -0.511 -1.326 -2.938; H -0.599 -2.849 -3.825; H 2.321 -3.723 -0.408; H 2.486 -2.281 -1.403; H 2.914 -0.880 0.637; H 2.777 -2.313 1.658; H 4.095 -2.187 0.501"}}, {"species": "Ag(hfac)", "name": "(hexafluoroacetylacetonato)silver", "formula": "C5HAgF6O2", "spin": "singlet", "spins_tried": ["singlet", "triplet"], "starts_relaxed": {"by the learned potential": 30, "by DFT, until clearly higher": 5}, "in_PBE0-D3(BJ)": {"bonds_to_the_centre": [{"ligand": "hfac", "count": 1, "binds": "by 2 of its 2 possible donor atoms", "distances_Å": {"Ag–O": [2.201, 2.201]}, "sum_of_those_bonds'_orders": 0.43, "ligand's_intrinsic_charge_e": -0.78}], "angles_degrees": {"O–Ag–O": [90]}, "centre's_charge_e": {"intrinsic": 0.79, "Bader": 0.75}, "dipole_moment_D": 4.75, "highest_filled_level_eV": -7.44, "orbital_gap_eV": 4.45, "zero_point_energy_kJ_per_mol": 174.4, "entropy_at_298_K_J_per_mol_K": 490, "strongest_harmonic_infrared_bands_[cm⁻¹,km/mol]": [[1191, 674], [1233, 418], [1286, 344], [1548, 425], [1709, 413]], "atoms_Å": "Ag 0.000 0.000 0.000; F 0.811 1.097 5.278; C 1.409 0.657 4.170; F 1.887 -0.562 4.426; F 2.444 1.461 3.922; C 0.475 0.608 2.939; O 1.060 0.189 1.920; C -0.845 1.024 3.128; C -1.854 1.063 2.161; C -3.243 1.563 2.616; F -4.158 0.613 2.410; F -3.295 1.901 3.906; F -3.596 2.635 1.904; O -1.836 0.755 0.952; H -1.114 1.347 4.119"}}, {"species": "PEt3", "name": "triethylphosphine", "formula": "C6H15P", "smiles": "CCP(CC)CC", "spin": "singlet"}], "run_times": ["search over shapes, conformers and spins, with the learned potential OrbMol-v2, 3 runs (15 to 37 atoms): 41 to 391 s each on 4 vCPUs (AMD EPYC).", "PBE0-D3(BJ) relaxations and vibrations, in the DFT code (37 atoms): 3,183 s on 16 vCPUs (AMD EPYC).", "single points in four functionals, with PBE0's charges and bond orders, in the DFT code (37 atoms): 552 s on 16 vCPUs (Intel Xeon).", "PBE0-D3(BJ) relaxations and vibrations, in the DFT code, 2 runs (15 to 22 atoms): 71 to 1,056 s each on 8 vCPUs (AMD EPYC).", "single points in four functionals, with PBE0's charges and bond orders, in the DFT code, 2 runs (15 to 22 atoms): 69 to 303 s each on 8 vCPUs (AMD EPYC).", "PBE0 single points without and with spin–orbit coupling, in the DFT code (37 atoms): 48 s on 16 vCPUs (AMD EPYC).", "PBE0 single points without and with spin–orbit coupling, in the DFT code, 2 runs (15 to 22 atoms): 8 to 24 s each on 8 vCPUs (AMD EPYC).", "PBE0-D3(BJ) single points of the two unrelaxed fragments, in the DFT code (15 atoms): 29 s on 16 vCPUs (AMD EPYC)."]}